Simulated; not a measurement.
{"material": "amorphous In₁₅Sb₅Se₈₀", "nominal_atomic_percent": {"In": 15.0, "Sb": 5.0, "Se": 80.0}, "how_its_cells_were_made": "A learned potential (a NEP) cooled 6 melts of about 100 atoms (starting temperature 1200 K) at 0.7 to 2.1 K/ps, under 0.3 GPa, and another, PET-MAD, annealed them. VASP, in r²SCAN+rVV10 without spin, then relaxed each glass's atoms and volume at 0 K. The melts were cooled under a load, which was chosen to bring six trial glasses near their measured densities. So fast a quench leaves more disorder than a real glass has, and the composition may really crystallise or unmix.", "cell": "Number 2 of 6. One cell's values scatter about the glass's.", "atoms_in_the_cell": {"In": 15, "Sb": 5, "Se": 80}, "structure": {"method": "A learned potential's quench, last relaxed in r²SCAN+rVV10 by our DFT code.", "cubic_cell_side_angstrom": 14.281, "positions_angstrom": {"In": [[7.53, 13.53, 1.31], [0.54, 14.27, 5.33], [0.53, 1.07, 0.44], [0.21, 3.93, 4.0], [3.56, 12.91, 9.67], [11.04, 13.82, 8.1], [8.98, 13.93, 11.82], [2.5, 10.79, 5.81], [7.22, 1.39, 4.81], [3.8, 13.75, 3.4], [2.9, 2.7, 6.35], [4.55, 14.12, 12.85], [12.41, 0.56, 11.52], [2.23, 2.43, 10.96], [9.5, 12.99, 4.66]], "Sb": [[3.45, 3.3, 2.17], [1.21, 7.48, 5.01], [2.94, 10.25, 12.58], [13.56, 4.35, 9.49], [9.51, 7.12, 0.24]], "Se": [[10.58, 1.2, 13.22], [3.02, 4.53, 4.47], [6.04, 12.06, 3.01], [7.5, 12.81, 9.87], [2.74, 1.82, 13.54], [5.52, 2.33, 6.93], [4.92, 11.67, 11.61], [0.63, 8.18, 10.97], [6.67, 4.68, 3.62], [4.42, 11.78, 7.41], [11.24, 12.74, 10.47], [1.07, 12.66, 10.25], [3.4, 12.87, 0.66], [14.14, 9.08, 3.4], [11.25, 2.18, 9.41], [9.61, 5.97, 6.21], [11.78, 8.26, 1.03], [8.95, 1.91, 9.91], [12.35, 12.3, 0.68], [6.74, 6.75, 4.69], [2.76, 4.05, 8.63], [12.08, 6.33, 10.32], [5.24, 9.73, 8.3], [3.15, 0.08, 6.04], [8.82, 8.9, 8.39], [9.14, 3.15, 1.06], [8.75, 6.54, 8.3], [10.56, 11.14, 3.09], [0.33, 4.05, 11.82], [1.2, 5.79, 8.35], [11.45, 5.44, 13.15], [10.91, 11.0, 13.7], [13.04, 14.26, 3.28], [5.41, 1.53, 2.8], [3.78, 8.49, 5.18], [13.06, 6.92, 13.93], [6.37, 4.02, 10.13], [7.44, 9.4, 12.13], [8.0, 9.02, 1.51], [8.19, 0.23, 8.34], [1.72, 12.07, 3.74], [12.82, 5.97, 4.71], [7.06, 13.16, 5.54], [4.98, 4.26, 13.33], [8.6, 4.16, 13.14], [7.15, 9.5, 6.88], [2.27, 6.71, 1.92], [9.41, 8.13, 12.09], [9.28, 9.2, 3.47], [5.4, 8.26, 3.44], [12.92, 2.84, 0.78], [1.74, 1.44, 2.77], [11.73, 4.86, 6.49], [6.88, 0.7, 13.52], [12.0, 9.75, 9.36], [8.94, 4.76, 2.67], [4.3, 8.09, 13.18], [13.27, 9.71, 11.43], [5.73, 7.97, 11.34], [0.75, 4.82, 1.45], [10.41, 11.47, 6.75], [4.81, 11.03, 1.09], [6.33, 4.36, 7.85], [8.74, 11.97, 13.66], [12.45, 7.7, 8.36], [0.93, 9.12, 6.99], [2.43, 9.5, 10.17], [9.1, 0.61, 2.78], [13.71, 12.76, 7.21], [0.18, 2.51, 6.24], [4.24, 4.78, 11.18], [0.36, 0.66, 9.96], [13.97, 13.24, 13.42], [1.1, 8.65, 1.43], [6.89, 5.6, 13.79], [12.38, 2.23, 3.03], [12.48, 11.49, 5.6], [4.41, 0.97, 10.32], [10.9, 0.88, 5.76], [9.19, 2.42, 6.22]]}}, "density": {"method": "The volume that VASP's r²SCAN+rVV10 gave after the learned potential's quench.", "known_error": "It was about 4% under the measured density in 32 chalcogenide glasses and films.", "g_per_cm3": 4.93}, "thermal_conductivity": {"method": "Calculated by the harmonic theory of Allen and Feldman, in r²SCAN+rVV10 without spin, by our plane-wave PAW DFT code. That relaxed the cell's atoms again at its volume, to 0.003 eV/Å, and found its force constants by perturbation theory, at 300 eV and Γ. They were interpolated to 4×4×4 wavevectors. The long-ranged forces of the Born charges are left out in this cell, where the filled and empty levels at that k-point, which may be a defect's, lie within 0.5 eV, and the levels there are smeared by 0.05 eV. A mode's diffusivity sums its couplings to the others by the heat flux, and we gave that sum's delta function a Gaussian's standard deviation of 0.35 meV, which is four spacings of the lower half of the modes. The modes have Bose–Einstein statistics, and the structure is frozen at every temperature. Anharmonicity, the long free paths of sound waves, any electrons' heat and a film's interfaces are left out.", "known_error": "It usually reads low, and it failed its check on changes. For about 35 chalcogenide glasses and films at room temperature, it gave a median of about 0.75 of the measured value, and 0.6 to 1.15 for eight in ten. Most bulk selenides read about 0.7, as did Ge₂Sb₂Te₅, the best-measured film, while one laboratory's films and two Te-rich glasses mostly read high. It followed the changes among bulk Ge–Ga–Se glasses, but among like tellurides it did worse than assuming none. Other temperatures are unchecked, and many such glasses soften or crystallise below 600 K.", "at_300_k_w_per_m_k": 0.159, "along_x_y_and_z_at_300_k_w_per_m_k": [0.18, 0.14, 0.158], "by_temperature_w_per_m_k": {"100 K": 0.146, "150 K": 0.154, "200 K": 0.157, "250 K": 0.158, "300 K": 0.159, "400 K": 0.16, "500 K": 0.16, "600 K": 0.161}}, "notes_on_the_results": {"remarks": ["3 of the 6 melts showed Bragg peaks at first, and ended amorphous only when cooled again, faster."]}, "run_times": ["r²SCAN+rVV10 relaxation, perturbation theory and Allen–Feldman sums in our DFT code (100 atoms): 1,019 s on 16 vCPUs (AMD EPYC)."]}